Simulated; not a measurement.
{"formula": "Hg3UBr6", "space_group": "Pnnm", "property": "altermagnetism and spin splitting", "method": {"name": "r²SCAN+rVV10", "program": "dft", "known_error": "Its classing of a given order agreed with a second analysis for all 137 antiferromagnets in our tests, so it is as sure as the calculated order and structure."}, "notes": ["These values belong to the calculated collinear order, which may well not be the real one, and another order would have others.", "In the calculated order, spins are opposed in half of the U–U pairs at 7.75 Å and in all at 8.10 Å. The real crystal's pattern can be another.", "The values leave out spin–orbit coupling.", "The remaining notes are on the crystal's structure and ground state.", "A partly filled 5f shell has several states in r²SCAN, and a calculation can end in one that is up to 0.1 eV per atom above the lowest, with another gap and another ranking of the magnetic orders.", "The moments on uranium are the spins alone, without the orbital moment, which opposes the spin and is usually as large or larger. The real moments on uranium, and their order, may be quite different, or they may vanish.", "The ground state's band edges weren't searched for again with spin–orbit coupling, so its gap with that may be too wide. The ground state's two gaps alone don't show whether spin–orbit coupling has inverted the bands.", "r²SCAN+rVV10 can give a metal moments that are too large, or that the real one lacks, and can choose the wrong order."], "caution": "Some of these results are doubtful; see the notes after them.", "values": {"is_altermagnet": false, "largest_spin_moment_within_a_sphere_μB": 1.21, "best_other_order_less_best_altermagnet_meV_per_magnetic_atom": -1.8}, "structure": {"cell": {"a": 8.101, "b": 8.986, "c": 9.698}, "sites": [["Hg", "2a", 0, 0, 0], ["Hg", "4g", 0.3326, -0.0019, 0], ["U", "2b", 0, 0, 0.5], ["Br", "4g", 0.1899, 0.5948, 0], ["Br", "8h", 0.0717, 0.7984, 0.3023]], "relaxed_in": "r²SCAN+rVV10", "starting_structure": "a calculated one from the Alexandria database"}, "ground_state": {"method": "r²SCAN+rVV10", "program": "dft", "energy_above_hull_meV_per_atom": 68, "magnetic_order": "antiferromagnetic", "kind_of_order_is_decided_in_this_method": false}, "notes_on_the_results": {"notes": ["It isn't an altermagnet, since a translation takes one spin's atoms to the other's, which makes the two spins' bands the same at every k-point. Of the orders that were searched, the best altermagnet lies within 4 meV per U of it, which is too close to rank. That compares the best order of each sort on the structure and k-points of the search's rougher runs, and so leaves out what each gains by relaxing.", "The remaining notes are on the crystal's structure and ground state.", "The magnetic order is undecided, since the lowest states are too close to rank with confidence.", "r²SCAN puts the filled 5f levels of uranium too high and the empty ones too low, which can close a gap. Such salts are usually insulators, so the real crystal may well have a gap."]}}